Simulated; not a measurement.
{"property": "binding of a point defect to a dislocation", "host": "Si", "host_structure": "diamond-cubic", "dislocation": "90° Shockley partial", "burgers_vector": "1/6⟨112⟩, 2.22 Å long", "line": "⟨110⟩", "glide_plane": "{111}", "form": "glide set, with the single-period reconstruction, which in r²SCAN lies 0.06 eV/Å above the lowest form found", "defect": "interstitial H", "series": ["Interstitials at the 90° Shockley partial (single period) in Si, by defect", "Interstitial H at the dislocations of Si, by dislocation", "Interstitial H at the 90° Shockley partial (single period) in diamond-cubic elements, by host"], "definition": "The defect's energy in the perfect crystal less that at its best place found at the core, each over the same cell without it, so that a positive value means attraction. The defect is defined by the atoms added and removed, and may take any shape. The main value has the Fermi level at the middle of each method's own gap, and on each side the charge that HSE06 makes stable there, among those found. The cores' own bands keep their filling.", "cell": "A periodic cell of 576 atoms, 15.4 Å long along the line, has two straight dislocations of opposite sign, joined by a ribbon of intrinsic stacking fault. Each lies 19 Å from the nearest other, and the cell was strained to cancel its mean stress, except along the line. One dislocation takes the defect.", "method": "Plane-wave PAW DFT in our DFT code, at 0 K, with no vibrations or spin–orbit coupling. Every run has a cutoff of 330 eV (the middle of its fade, and below the program's default for many elements) and Gaussian smearing of 0.01 eV. r²SCAN relaxed the structures, at its own lattice. The values in HSE06 and a dielectric-dependent r²SCAN hybrid (8.5% exact exchange, which is 1/ε∞ in r²SCAN) are single points on those. Each supercell's energy follows our DFT code's search for lower electronic states, magnetic ones included. The reference is a perfect supercell of 576 atoms with the same length along the line. Forces are under 0.02 eV/Å, at the k-point (¼, ¼, ¼). Charged cells have Kumagai and Oba's correction, with r²SCAN's static permittivity (a mean of 11.7), and the two cells are aligned by the potential at the atoms farthest from the cores. A charge counts only where our own test finds its carriers bound to the defect, and not spread through the cell or along a core. A carrier that only a hybrid's own relaxation would trap is missed.", "search": "At the core the learned potential PET-MAD made 96 relaxations, from unlike hollows and other places and from random leaps. At each charge of the main search another learned potential relaxed 76 starts. DFT relaxed 20 structures: the lowest of those, and at other charges its own lowest. The perfect crystal was searched likewise, with 10 in DFT.", "known_errors": "This kind of calculation missed its small check against measurements. In Si, r²SCAN binds neutral O 44% and neutral B 90% more strongly than measured, and neutral Au 53% more weakly, though measurements average over sites. A weaker check of sites, mostly against images of nitride alloys, passed with 9 of 10: in eight cases in GaN, AlN and diamond (four from one experiment) r²SCAN puts the solute on the observed side of the core, as its size alone would, and in GaN it picks the dislocation that gathers more Al, but not the one that gathers more Mg. Binding energies in other hosts, and the charge levels, are unchecked. In 15 repeats, a cell with 1.8 times the atoms changed r²SCAN's binding by 0.025 eV (3%) on average, and by up to 0.08 eV (20%) for a charged dopant in GaAs. In 5, a longer line changed it by 0.016 eV (1%) on average. In 29 random cases, two searches from different seeds, one twice as wide and neither with exchanges of atoms, gave main values within 0.05 eV in 25. For a vacancy and an interstitial in SiC they differed by 0.6 and 0.7 eV (19 and 66%). In 6 cases the energy at some charge differed by over 0.1 eV, so the other charges and the levels are less sure. On 67 bindings in 14 semiconductors, r²SCAN in VASP differed by 0.024 eV (2%) on average, and at most by 0.18 eV (43%), for Cu in InP. That leaves out five in which VASP ended in another spin state, and those in which it gave no value. In 58 tests of r²SCAN, PBEsol and RPBE on small cells, these settings gave forces within 0.5% of those at 600 eV with the default cores.", "doubts": ["Some of these results are doubtful; see the notes after them."], "charge": {"at_the_core": 0, "in_the_perfect_crystal": 1}, "binding_energy_eV": {"r²SCAN": 0.71, "HSE06": 0.62, "dielectric-dependent r²SCAN hybrid": 0.71}, "by_charge": {"+1": {"r²SCAN at the core": "2 Si at 1.63–1.68 Å, 0.0 μB", "r²SCAN in the perfect crystal": "2 Si at 1.59 Å, 0.0 μB", "binding_eV": {"r²SCAN": 0.47, "HSE06": 0.43}}, "0": {"r²SCAN at the core": "1 Si at 1.49 Å, 1.0 μB", "r²SCAN in the perfect crystal": "2 Si at 1.62 Å, 1.0 μB", "binding_eV": {"r²SCAN": 0.93, "HSE06": 1.0}}, "−1": {"r²SCAN at the core": "2 Si at 1.70–1.72 Å, 0.0 μB", "r²SCAN in the perfect crystal": "1 Si at 1.70 Å, 0.0 μB", "binding_eV": {"r²SCAN": 0.98, "HSE06": 0.9}}, "−3": {"r²SCAN at the core": "not calculated", "r²SCAN in the perfect crystal": "leaves electrons in a band"}}, "charge_levels": {"about": "Transitions between the charges that count, in eV above the perfect crystal's valence edge, so with no shallow, hydrogen-like ones. HSE06 has only the charges that r²SCAN makes stable, or nearly so, in or near its gap, at the core or in the crystal. The core's are given only within the window in which the clean core stays neutral, as judged by the clean array's bands and by opening a bond to trap two carriers.", "r²SCAN": {"crystal's_gap": 0.77, "in_the_perfect_crystal": {"+1/−1": 0.56}, "window": [0.08, 0.59], "at_the_core": {"0/−1": 0.47}, "binding_eV_with_the_Fermi_level_at_the_window's_ends": [0.47, 0.98]}, "HSE06": {"crystal's_gap": 1.15, "in_the_perfect_crystal": {"+1/−1": 0.81}, "window": [0.1, 0.98], "at_the_core": {"0/−1": 0.78}, "binding_eV_with_the_Fermi_level_at_the_window's_ends": [0.43, 0.9]}}, "by_place": {"about": "r²SCAN's binding at each unlike place that it relaxed, with the charge +1 there and in the perfect crystal.", "columns": ["x from the core's middle (Å)", "y", "the clean site's volume (% over the crystal's)", "nearest atoms", "binding (eV)"], "rows": [[3.4, -0.4, 0.0, "2 Si at 1.63–1.68 Å", 0.47], [-3.2, -0.4, -0.6, "2 Si at 1.63–1.68 Å", 0.47], [-1.3, 0.3, 0.7, "2 Si at 1.64–1.68 Å", 0.43], [0.1, -0.3, -1.1, "2 Si at 1.64–1.66 Å", 0.42], [1.4, 0.3, 0.1, "2 Si at 1.64–1.67 Å", 0.41], [-0.5, 2.9, 4.2, "2 Si at 1.66 Å", 0.36]]}, "structures_in_r²SCAN": {"about": "Of the main states. Atoms are given in Å from the guest, with z along the line, and at the core y normal to {111}. The crystal's nearest neighbours are 2.36 Å apart. An interstitial's clean site is the six nearest atoms of the clean cell. A Löwdin charge depends on its basis, and suits only a comparison of the two places.", "clean_core": {"period_ang": 3.85, "in_7.70_ang_of_line": {"rings_of_3_4_5_or_7_atoms": {"5": 2, "7": 6}, "atoms_without_their_four_usual_neighbours": {}}, "shortest_and_longest_bonds_ang": {"Si–Si": [2.31, 2.45]}, "least_and_greatest_bond_angle_deg": [97, 134]}, "at_the_core": {"ang_from_the_core's_middle": 0.2, "side": "level with its middle", "clean_site's_Voronoi_volume_percent_over_the_crystal's": -0.7, "electron's_potential_energy_at_the_clean_site_over_the_far_atoms'_eV": -0.06, "nearest_atoms": "1 Si at 1.49 Å", "host_atoms_that_moved_over_0.3_bonds": 0, "Lowdin_charge_e": -0.08, "moment_added_to_the_cell_muB": 1.0, "guest's_Hirshfeld_moment_muB": 0.02, "atoms": ["H 0.00 0.00 0.00", "Si -1.42 -0.31 -0.34", "Si 2.21 0.62 0.23", "Si 1.53 -0.28 -1.81", "Si 1.17 -0.29 2.25", "Si -2.35 0.65 1.56", "Si -1.53 -2.63 -0.21", "Si -2.00 0.61 -2.40", "Si -1.10 -0.31 3.24", "Si 1.83 2.96 -0.05", "Si 1.63 -2.57 1.89", "Si 1.68 -2.59 -1.98", "Si -1.78 2.97 1.72", "Si -0.49 -3.46 1.71", "Si -1.71 2.96 -2.14", "Si -0.48 -3.39 -2.14", "Si 0.58 3.66 1.85", "Si 0.62 3.68 -2.01"]}, "in_the_perfect_crystal": {"nearest_atoms": "2 Si at 1.59 Å", "host_atoms_that_moved_over_0.3_bonds": 0, "Lowdin_charge_e": -0.11, "moment_added_to_the_cell_muB": 0.0, "charge_correction_eV": 0.07, "atoms": ["H 0.00 0.00 0.00", "Si 0.00 -1.59 0.00", "Si 0.00 1.59 0.00", "Si -1.15 2.03 1.98", "Si 1.15 -2.03 1.98", "Si -2.29 -2.03 0.00", "Si 2.29 2.03 0.00", "Si -1.15 2.02 -1.99", "Si 1.15 -2.02 -1.99", "Si 0.01 1.18 3.85", "Si -0.01 -1.18 3.85", "Si -3.35 1.18 1.92", "Si -3.34 -1.18 1.94", "Si 3.35 -1.18 1.92", "Si 3.34 1.18 1.94", "Si -3.35 1.18 -1.92", "Si -3.34 -1.18 -1.94", "Si 3.35 -1.18 -1.92", "Si 3.34 1.18 -1.94", "Si -0.01 -1.18 -3.86", "Si 0.01 1.18 -3.86"]}}, "notes_on_the_results": {"doubts": ["With the guest taken out again, the dislocation relaxed up to 0.42 eV below the clean cell in r²SCAN. In every method such a fall is taken off the binding of each state whose core has changed in that way, which the main one's hasn't. A state that is only about halfway there is unsure by the whole fall, and a level includes any difference between its two charges' falls."]}, "run_times": ["r²SCAN relaxation of the host alone in the dipole's cell, with a search for lower electronic states, in our DFT code (576 atoms): 340 s on 32 vCPUs (AMD EPYC).", "a search of a defect's sites and shapes, with the learned potential PET-MAD, 2 runs (576 atoms): 396 to 535 s each on 16 vCPUs (AMD EPYC).", "r²SCAN relaxation of the defect in the dipole's cell, with a search for lower electronic states, in our DFT code, 20 runs (577 atoms): 28 to 70 s each on one H100.", "relaxations with a learned potential, and not DFT, 10 runs (577 atoms): 9 to 23 s each on one shared H100.", "r²SCAN relaxation of the host after the guest has left, in the dipole's cell, with a search for lower electronic states, in our DFT code, 6 runs (576 atoms): 28 to 34 s each on one H100.", "HSE06 single point of the defect in the dipole's cell, with a search for lower electronic states, in our DFT code, 4 runs (577 atoms): 48 to 52 s each on one H100.", "HSE06 single point of the host alone in the dipole's cell, with a search for lower electronic states, in our DFT code (576 atoms): 47 s on one H200.", "HSE06 single point of the host after the guest has left, in the dipole's cell, with a search for lower electronic states, in our DFT code (576 atoms): 49 s on one H100.", "r²SCAN relaxation of carriers that the clean core traps, in the dipole's cell, with a search for lower electronic states, in our DFT code, 2 runs (576 atoms): 328 to 1,663 s each on 32 vCPUs (AMD EPYC).", "dielectric-dependent r²SCAN hybrid single point of the defect in the dipole's cell, with a search for lower electronic states, in our DFT code (577 atoms): 64 s on one H100.", "dielectric-dependent r²SCAN hybrid single point of the host alone in the dipole's cell, with a search for lower electronic states, in our DFT code (576 atoms): 59 s on one H200.", "r²SCAN relaxation of the host alone in the perfect supercell, with a search for lower electronic states, in our DFT code (576 atoms): 321 s on 32 vCPUs (AMD EPYC).", "r²SCAN relaxation of the defect in the perfect supercell, with a search for lower electronic states, in our DFT code, 9 runs (577 atoms): 432 to 1,337 s each on 32 vCPUs (AMD EPYC, Intel Xeon).", "r²SCAN relaxation of the defect in the perfect supercell, with a search for lower electronic states, in our DFT code (577 atoms): 61 s on one H100.", "HSE06 single point of the defect in the perfect supercell, with a search for lower electronic states, in our DFT code (577 atoms): 58 s on one H200.", "HSE06 single point of the host alone in the perfect supercell, with a search for lower electronic states, in our DFT code (576 atoms): 47 s on one H100.", "HSE06 single point of the defect in the perfect supercell, with a search for lower electronic states, in our DFT code, 2 runs (577 atoms): 48 to 57 s each on one H100.", "dielectric-dependent r²SCAN hybrid single point of the defect in the perfect supercell, with a search for lower electronic states, in our DFT code (577 atoms): 59 s on one H200.", "dielectric-dependent r²SCAN hybrid single point of the host alone in the perfect supercell, with a search for lower electronic states, in our DFT code (576 atoms): 56 s on one H200."]}